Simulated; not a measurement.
{"formula": "InGaP2", "space_group": "R3m", "property": "point defect", "of": {"defect": "interstitial H"}, "method": {"name": "HSE06 supercell at one k-point, with the atoms held where r²SCAN left them after a search in PBEsol, and corrected for its size", "program": "VASP 6.6.1, with our DFT code for the band gap and the permittivities, and pydefect 0.10.1 for the correction", "known_error": "Hydrogen's levels were 0.09 eV from measured ones on average in eight semiconductors."}, "notes": ["Charges from +1 to −1 were calculated, in a supercell of 48 atoms whose images lie 10.6 Å apart. There, at one mean-value k-point, away from Γ, VASP relaxed 13 defect structures with PBEsol, and then, with r²SCAN, the best at each charge that the defect held. A relaxation stops, often at its first step in the second functional, once it is predicted to gain under 4 meV more in the first or 8 meV in the second, and that gain is counted. One that runs out of steps may have up to 50 meV left. The size correction (after Kumagai and Oba) uses a static permittivity of 12.2 to 12.4 by axis.", "Only its likeliest places were calculated, so a lower one may have been missed. Only the nearest neighbours are listed, so longer bonds may be left out."], "caution": "The crystal's structure or ground state is in some doubt; see the notes after the results.", "values": {"host_band_gap_eV": 1.49, "stable_charges": [1, -1], "transition_levels": [{"charges": "+1/-1", "above_valence_band_eV": 1.2, "below_conduction_band_eV": 0.29}]}, "structure": {"cell": {"a": 4.014, "c": 19.761}, "sites": [["In", "3a", 0, 0, 0], ["Ga", "3a", 0, 0, 0.4997], ["P", "3a", 0, 0, 0.1293], ["P", "3a", 0, 0, 0.6187]], "relaxed_in": "r²SCAN", "starting_structure": "a calculated one from the Materials Project"}, "ground_state": {"method": "r²SCAN", "program": "our DFT code", "energy_above_hull_meV_per_atom": 42, "magnetic_order": "none"}, "notes_on_the_results": {"notes": ["VASP then ran HSE06 on three of the defect's structures and on the perfect cell, with the atoms held. Those are the states that were stable in r²SCAN or might become so, and the hybrid hasn't tested any other charge. The valence-band top is the perfect cell's highest level, moved by r²SCAN's step from its k-point to the true top, and the gap of 1.5 eV is HSE06's by our DFT code.", "As the Fermi level rises through the gap, the defect's charge goes from +1 to −1. (+1/−1) lies 1.20 eV above the valence-band top and 0.29 eV below the conduction-band bottom. It takes more than one electron at once (negative U), and there the charge 0 lies 0.28 eV higher by a hydrogen-like estimate.", "Counting from the valence-band top, the study from r²SCAN's energies, in the same gap, has (+1/−1) at 1.13 eV.", "At a charge of +1, it has 1 P at 1.40 Å. At a charge of −1, it has 1 Ga at 1.72 Å.", "The remaining notes are on the crystal's structure and ground state.", "Another structure of this formula, one from Alexandria in space group I-42d, lies 30 meV per atom below the crystal.", "At its size, the gap in r²SCAN is typically 20 to 40% too narrow, by our tests, and can be under half the real one."]}, "run_times": {"this_property": ["Our DFT code, r²SCAN single point (4 atoms, 108 k-points): 6 s on 4 vCPUs (AMD EPYC).", "Our DFT code, HSE06 single point with band energies (4 atoms, 196 k-points, bands at 1 k-point): 26 s on 16 vCPUs (AMD EPYC).", "Our DFT code, r²SCAN single point with band energies (4 atoms, 196 k-points, bands at 4 k-points): 5 s on 4 vCPUs (AMD EPYC).", "Our DFT code, r²SCAN DFPT Γ-point phonons, permittivity and Born charges with their ground state (4 atoms, 256 k-points, 864-point k-mesh for the density and further k-points of its own for the field's response): 25 s on 16 vCPUs (AMD EPYC).", "pydefect, finite-size charge corrections, 15 runs: 2 to 3 s each on 4 vCPUs, summing to 41 s.", "Its runs, timed or not, include those on the perfect crystal, and the semilocal search for the defect's structures."]}}